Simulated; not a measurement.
{"formula": "RbAlP2O7", "space_group": "P-1", "property": "spin–orbit splittings at the band edges", "method": {"name": "r²SCAN with spin–orbit coupling", "program": "dft", "known_error": "In our tests on 11 semiconductors with no atom heavier than tellurium, r²SCAN's split-off energies were typically 5% under the measured ones (in Carrier and Wei, arXiv:cond-mat/0403409), while its gaps are usually too narrow, and its spin splittings have had only one test against measurement (Sakano et al., arXiv:1205.3005)."}, "notes": ["The bands, and so the gap, were made self-consistent with spin–orbit coupling, with no atom moved.", "The crystal has an inversion, which with time reversal keeps every level twofold, so no band's spins are split.", "Coordinates of k are in the reciprocal axes of the conventional cell.", "The remaining notes are on the crystal's structure and ground state.", "The gap in r²SCAN is typically 20 to 30% too narrow, by our tests."], "structure": {"cell": {"a": 6.108, "b": 6.143, "c": 8.039, "alpha": 97.05, "beta": 101.93, "gamma": 103.85}, "sites": [["Rb", "1a", 0, 0, 0], ["Rb", "1b", 0, 0, 0.5], ["Al", "2i", 0.3695, 0.6753, 0.2345], ["P", "2i", 0.1887, 0.4772, 0.8153], ["P", "2i", 0.4902, 0.2321, 0.3321], ["O", "2i", 0.0654, 0.6477, 0.2608], ["O", "2i", 0.2414, 0.6203, 0.9919], ["O", "2i", 0.2498, 0.6518, 0.685], ["O", "2i", 0.3301, 0.3057, 0.8009], ["O", "2i", 0.3312, 0.3622, 0.2433], ["O", "2i", 0.4184, 0.9897, 0.2345], ["O", "2i", 0.4961, 0.7515, 0.4778]], "relaxed_in": "r²SCAN", "starting_structure": "a guess, made by putting other elements into another crystal's structure, and relaxing or resizing it with learned potentials"}, "values": {"r²SCAN_gap_without_the_coupling_eV": 6.12, "r²SCAN_gap_with_the_coupling_eV": 6.12, "valence_top_at": "near k = (0.17, −0.04, 0.37)", "conduction_bottom_at": "Γ", "valence_spin_splitting_meV": 0, "valence_spin_splitting_coefficient_α_eV_Å": 0, "conduction_spin_splitting_meV": 0, "conduction_spin_splitting_coefficient_α_eV_Å": 0}, "ground_state": {"method": "r²SCAN", "program": "dft", "energy_above_hull_meV_per_atom": 0, "magnetic_order": "none"}, "notes_on_the_results": {"notes": ["Without the coupling, neither edge is a threefold level that lies clear of the other bands, so no split-off energy is given."]}, "run_times": {"this_property": ["r²SCAN+SOC single point with band energies (22 atoms, 40 k-points, with a search for the band edges over many further k-points): 17 s on 16 vCPUs (AMD EPYC)."]}}